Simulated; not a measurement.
{"formula": "CrP4O11", "space_group": "P2_1/c", "property": "relaxed structure and formation energy", "method": {"name": "r²SCAN+U (U = 1 eV on Cr)", "program": "dft", "known_error": "On oxides and halides with a U in our tests, it missed measured formation enthalpies by 0.03 eV per atom and volumes by 1% on average. Its competing phases and elements may have used any of our builds. Put on one zero, their energies agreed within 0.13 meV per atom in nine of ten, but about one magnetic run in fifty ended in another state."}, "notes": ["The hull is built from a list of measured and predicted phases of these elements, in the same method. Most of those were relaxed by a learned potential and then loosely by DFT, which in a few left the potential's cell as it was.", "The energies of the metals with a U, and of O₂, F₂ and Cl₂, each have a shift that is fitted to measured formation enthalpies.", "A label such as P1 counts that element's sites, in the structure's order.", "The formation energy is relative to Cr's fitted energy, black P (measured enthalpies usually start from red P or else from white P, which lies higher) and O₂'s fitted energy.", "In our tests on oxides, the gap in r²SCAN with a U missed measured ones by 0.5 eV on average, and was about as often too wide as too narrow.", "r²SCAN+U can choose the wrong magnetic order, or give one to a crystal that really has none."], "caution": "Some of these results are doubtful; see the notes after them.", "structure": {"cell": {"a": 8.542, "b": 12.398, "c": 11.512, "beta": 133.46}, "sites": [["Cr", "4e", 0.0125, 0.0279, 0.2432], ["P", "4e", -0.0023, 0.2178, 0.6067], ["P", "4e", 0.3392, 0.5051, 0.6504], ["P", "4e", 0.3335, 0.1472, 0.6045], ["P", "4e", 0.3639, 0.671, 0.2355], ["O", "4e", 0.0065, 0.1128, 0.6703], ["O", "4e", 0.0437, 0.18, 0.1896], ["O", "4e", 0.1532, 0.2144, 0.5721], ["O", "4e", 0.2177, 0.5405, 0.6909], ["O", "4e", 0.2342, 0.7342, 0.0741], ["O", "4e", 0.2367, 0.6141, 0.2569], ["O", "4e", 0.2467, 0.0156, 0.9869], ["O", "4e", 0.2629, 0.0738, 0.4767], ["O", "4e", 0.4597, 0.0904, 0.7692], ["O", "4e", 0.4764, 0.1018, 0.2579], ["O", "4e", 0.5108, 0.7372, 0.8666]], "relaxed_in": "r²SCAN+U (U = 1 eV on Cr)", "before_relaxation": {"source": "a calculated one from the Materials Project", "space_group": "P2_1/c", "cell": {"a": 8.508, "b": 12.631, "c": 11.5, "beta": 132.45}, "sites": [["Cr", "4e", 0.0105, 0.0324, 0.2381], ["P", "4e", 0.0004, 0.2114, 0.6013], ["P", "4e", 0.3418, 0.5043, 0.6589], ["P", "4e", 0.3455, 0.1531, 0.5991], ["P", "4e", 0.3546, 0.6658, 0.2361], ["O", "4e", 0.0017, 0.1031, 0.6514], ["O", "4e", 0.035, 0.1917, 0.1881], ["O", "4e", 0.1666, 0.2182, 0.5724], ["O", "4e", 0.2165, 0.5318, 0.7011], ["O", "4e", 0.2242, 0.7332, 0.0801], ["O", "4e", 0.2296, 0.6039, 0.2571], ["O", "4e", 0.25, 0.0124, 0.9947], ["O", "4e", 0.2782, 0.0839, 0.4685], ["O", "4e", 0.4668, 0.0938, 0.7611], ["O", "4e", 0.4857, 0.1008, 0.2635], ["O", "4e", 0.4965, 0.7439, 0.8687]]}}, "values": {"formation_energy_eV_per_atom": -2.292, "energy_above_hull_meV_per_atom": 73, "band_gap_eV": 1.95, "gap_is_direct": false, "least_direct_gap_eV": 1.96, "density_g_per_cm3": 2.64, "volume_Å3_per_atom": 13.83, "magnetic_order": "antiferromagnetic", "kind_of_order_is_decided_in_this_method": false, "net_moment_μB_per_formula_unit": 0.0, "dimensions_of_bonding": 3, "is_polar": false, "nearest_neighbours_Å": {"P–O": 1.45, "Cr–O": 2.04}, "neighbours": {"Cr": "6 O (4 at 2.04 to 2.07 and 2 at 2.37 to 2.38 Å) [CrO₆ octahedron, uneven bonds, angles 84 to 98°]", "P1, P2, P3 and P4": "4 O at 1.45 to 1.66 Å", "O1, O2, O7 and O8": "1 P at 1.46 to 1.48 Å and 1 Cr at 2.04 to 2.07 Å (P–O–Cr 140 to 173°)", "O3, O5, O9, O10 and O11": "2 P at 1.55 to 1.66 Å (123 to 143° apart)", "O4 and O6": "1 P at 1.45 to 1.47 Å and 1 Cr at 2.37 to 2.38 Å (P–O–Cr 142 to 172°)"}, "lowest_mixture_of_other_formulas": [{"formula": "CrP3O9", "space_group": "P2_1/c", "share_of_atoms": 0.812, "formation_energy_eV_per_atom": -2.431, "structure_is_from": "the Materials Project"}, {"formula": "P2O5", "space_group": "Pnma", "share_of_atoms": 0.175, "formation_energy_eV_per_atom": -2.224, "structure_is_from": "the Materials Project"}, {"formula": "P", "share_of_atoms": 0.013}], "energy_above_that_mixture_meV_per_atom": 73}, "notes_on_the_results": {"notes": ["DFT reaches this structure both by itself and after a learned potential has taken the relaxation's first steps. No distortion of lower symmetry was looked for, except any that an order of spins or orbitals brings, so the crystal may be unstable against one.", "The lowest orders that were compared lie within 1 meV per magnetic atom of each other, so in this method the crystal would order only below about 10 K, if at all, unless other pairs of spins couple more strongly.", "Through its 6 O, Cr shares corners with 6 P. Through their 4 O, P1 and P2 each share corners with 2 Cr and 2 P (P–O–P 123 to 143°). Through their 4 O, P3 and P4 each share corners with 1 Cr and 3 P (P–O–P 123 to 143°).", "No other structure of this formula was found to lie lower.", "The magnetic order is undecided, since the lowest states are too close to rank with confidence.", "Occupations of the d shells' natural orbitals, out of 1 for each spin, with U = 1 eV on Cr: Cr, majority 0.98 × 3, 0.96, 0.17 and minority 0.13, 0.07, 0.04, 0.03 × 2.", "The electrons with a U may settle in several states, and this is the lowest that a search found in this cell.", "The band gap is indirect, from the zone-boundary point k = (0.5, 0, 0) to the zone-boundary point k = (0, 0, 0.5). The least direct gap lies at the zone-boundary point k = (0, 0, 0.5). Here k is in the reciprocal axes of the conventional cell."]}, "run_times": {"relaxation_and_ground_state": ["The learned potential PET-OMat, first guess at the structure, which DFT may not use (64 atoms): 15 s on 4 vCPUs (Intel Xeon).", "r²SCAN+U single point, 30 runs (spin-polarised): from 13 s (64 atoms, 8 k-points, light settings) to 3.2 min (64 atoms, 48 k-points) on 16 vCPUs (Intel Xeon), summing to 22 min.", "r²SCAN+U search for the lowest filling of the orbitals, 3 runs (64 atoms, 4 k-points, spin-polarised, light settings): 40 to 66 s each on 16 vCPUs (Intel Xeon), summing to 2.7 min.", "r²SCAN+U relaxation, 2 runs (64 atoms, spin-polarised, 8 steps): 53 s (8 k-points) and 64 s (12 k-points) on 16 vCPUs (Intel Xeon).", "r²SCAN+U single point with band energies, 2 runs (64 atoms, 48 k-points, spin-polarised): 2.9 min (bands at 39 k-points) and 8.7 min (bands at 55 k-points) on 16 vCPUs (Intel Xeon).", "Together these used 10 vCPU-hours."]}}